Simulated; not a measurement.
{"formula": "RbK2SbCl6", "space_group": "R3", "property": "orbital make-up of the electronic states", "method": {"name": "r²SCAN+rVV10, with Löwdin's projections of the states", "program": "our DFT code", "known_error": "In our tests on 61 crystals, our DFT code and VASP agreed within 0.05 eV on a centre and 1 point on a share nine times in ten, but another choice of orbitals often changes a share by 10 to 60% of itself, and typically moves a centre by 0.1 eV, or by 0.3 for an early metal's d and 0.7 for a metal's p."}, "notes": ["Our DFT code projects the states on free atoms' orbitals, made orthogonal by Löwdin's method, and our own script averages over energy, so counts and shares are approximate.", "A shell's centre is the mean energy of the middle 80% of its filled states, over all its element's atoms, and its marks are the means around their 10% and 90% points. Its count includes its share of the bonds, so a formally empty shell has one too.", "Energies are from the valence-band top, and states are counted down to −17 eV. A shell may have gaps between its marks, so its centre is a mean and needn't be a level. Weight in a distant band can pull a mark far out, and the centre too.", "The shares of the highest filled and the lowest empty state are means over any states that are degenerate with them. Those within 0.3 eV can differ, since a flatter band nearby can outweigh that state.", "The rest of the states lies in shells that aren't named, such as most elements' outer s, or in no orbital, as between the atoms. Most metals' empty p shells aren't projected on, so their neighbours' counts and shares take in part of that weight.", "These states are calculated without spin–orbit coupling, which would split Rb 4p and Sb 5p.", "The remaining notes are on the crystal's structure and ground state.", "The gap of a halide in r²SCAN+rVV10 is typically 25 to 35% too narrow, by our tests.", "With spin–orbit coupling a gap in r²SCAN+rVV10 is usually too narrow, so it needn't be nearer the real one than the gap without."], "values": {"filled_shells": {"Rb 4p": {"electrons_per_atom": 6.0, "centre_eV": -9.4, "lower_mark_eV": -9.4, "upper_mark_eV": -9.3}, "K 3p": {"electrons_per_atom": 6.0, "centre_eV": -12.1, "lower_mark_eV": -12.2, "upper_mark_eV": -12.0}, "Sb 5s": {"electrons_per_atom": 2.0, "centre_eV": -6.84, "lower_mark_eV": -11.6, "upper_mark_eV": -0.1}, "Sb 5p": {"electrons_per_atom": 1.9, "centre_eV": null, "lower_mark_eV": null, "upper_mark_eV": -3.6}, "Cl 3p": {"electrons_per_atom": 5.6, "centre_eV": -1.94, "lower_mark_eV": -3.5, "upper_mark_eV": -1.2}}, "shares_within_0.3_eV_of_the_valence_band_top_percent": {"Cl 3p": 74, "Sb 5s": 22, "the rest": 3}, "shares_within_0.3_eV_of_the_conduction_band_bottom_percent": {"Sb 5p": 60, "Cl 3p": 24, "the rest": 16}, "shares_of_the_highest_filled_state_percent": {"Cl 3p": 75, "Sb 5s": 22, "the rest": 3}, "shares_of_the_lowest_empty_state_percent": {"Sb 5p": 55, "Cl 3p": 22, "the rest": 23}}, "structure": {"cell": {"a": 7.746, "c": 19.252}, "sites": [["Rb", "3a", 0, 0, 0], ["K", "3a", 0, 0, 0.211], ["K", "3a", 0, 0, 0.7259], ["Sb", "3a", 0, 0, 0.5128], ["Cl", "9b", 0.0037, 0.7384, 0.5975], ["Cl", "9b", 0.0492, 0.3432, 0.109]], "relaxed_in": "r²SCAN+rVV10", "starting_structure": "a calculated one from the Alexandria database"}, "ground_state": {"method": "r²SCAN+rVV10", "program": "our DFT code", "energy_above_hull_meV_per_atom": 46, "magnetic_order": "none"}, "notes_on_the_results": {"notes": ["Part of Sb 5p lies far down, among the s bands, which pull its lower mark down to −14.3 eV, and can pull its centre too, which comes out at −4.90 eV, so neither is given as a value.", "The highest energy at which Rb 4p holds most of the states is −9.35 eV, and the next band begins 1.10 eV above that. The highest energy at which K 3p holds most of the states is −12.00 eV, and the next band begins 2.50 eV above that."]}, "run_times": {"this_property": ["Our DFT code, r²SCAN+rVV10 single point with density of states (10 atoms, 4×4×4 k-mesh, 9×9×9 k-mesh for the density of states): 54 s on 16 vCPUs (Intel Xeon)."]}}